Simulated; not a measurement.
{"property": "adsorption energy", "adsorbate": "AlMe3", "adsorbate_name": "trimethylaluminium", "adsorbate_formula": "C3H9Al", "surface": "bare tetragonal W₂N(001), of the β-Mo₂N type", "series": ["Adsorption of the methylaluminium chlorides on bare tetragonal W₂N(001), of the β-Mo₂N type, changing the number of Cl", "Adsorption of compounds of Al on bare tetragonal W₂N(001), of the β-Mo₂N type, changing the ligands", "Adsorption of the compounds MMe3 on bare tetragonal W₂N(001), of the β-Mo₂N type, changing the central atom M", "Adsorption of AlMe3 on the bare (100) faces of cubic nitrides and carbides, changing the compound"], "definition": "The energy of the slab with one adsorbate, less those of the relaxed clean slab and the free adsorbate, so that a negative one means binding. It has no zero-point, thermal or spin–orbit term.", "method": "Plane-wave PAW DFT, with a dipole correction and Gaussian smearing of 0.2 eV, extrapolated to none. r²SCAN+rVV10 relaxed the slabs at a cutoff of 570 eV with a shifted 2×2 mesh, and their energies are single points with a Γ-centred 3×3 mesh. rev-vdW-DF2 and vdW-DF2 each relaxed the lowest structure and its references again, with no search of its own (so a looser form may be lower in it) and with the slab scaled to its own lattice, at 510 eV (570 for vdW-DF2). The free adsorbate is in a box, at Γ with 0.01 eV of smearing, relaxed from a conformer that the learned potential OrbMol chose. The DFT code's cutoffs are the middle of a smooth edge, and its single points have its search for lower electronic states. The slab's runs have no spin.", "slab": "The slab was cut from the bulk crystal, with 4 atomic layers. The lowest 2 are held at the bulk's places. The best arrangements from annealing with the learned potential PET-MAD-S were at most 0.01 eV lower in DFT. Its cell has 64 W and 32 N, and one adsorbate on one side, which is 0.68 per nm².", "search": "The learned potential PET-MAD with D3 and another learned potential proposed poses from 240 starts and 48 further moves. DFT took a few steps in 10 trials, and went on to relax 4. The search was for the whole molecule, and didn't look for its reactions, whose products may lie much lower. Starts were put in contact, so a barrier may lie between the gas and a structure here.", "known_errors": "Against 5 measured energies of small molecules on RuO₂, IrO₂ and TiN, r²SCAN+rVV10 failed our check. It missed them by 0.47 eV on average (41% of their mean), mostly binding too strongly. The other methods' errors in the energies were 31% in rev-vdW-DF2, 17% in vdW-DF2 and 36% in RPBE. None of those adsorbates had Al. Against the RPA on its own structures, on Cu, Ru, Mo and TiN, r²SCAN+rVV10 bound molecules more strongly by 0.42 eV on average (44%, in 38 cases), and atoms and radicals by 0.45 eV (12%, in 17). rev-vdW-DF2 did so by 21% and 13%. In 70 random cases, two searches that were at least as thorough as this one differed by over 0.05 eV in five (by up to 1.2 eV, or about 50%), and in a sixth only one of them found a minimum with the molecule whole. So a lower structure is missed in a few per cent or more. In 25 cases, 1.3 to 2 times the area moved the energy by 0.02 eV on average (1%), and 0.19 at most. On ten metallic faces two more held layers moved CO's and O's energies by 0.06 eV on average (2%), and by 0.13 at most.", "notes": ["This ordered crystal is a model of the cubic phase, whose N atoms are disordered.", "The energies count from a single molecule, but its vapour can be largely dimers or larger clusters, from which it would bind less strongly.", "The energies here count from a higher, metastable form."], "adsorption_energy_eV": {"r²SCAN+rVV10": -3.1, "rev-vdW-DF2": -2.66, "vdW-DF2": null}, "why_null": {"vdW-DF2": "It didn't keep this form in that functional. It is split into CH3Al (bonded to the surface's W) and 2 × CH3 (bonded to the surface's W). Within the adsorbate 2 Al–C bonds opened."}, "agreement": "The 2 functionals agree on the sign. They span 0.44 eV, or 14% of r²SCAN+rVV10's value.", "the_same_from_half_of_Al2Me6_eV": {"r²SCAN+rVV10": -2.54, "rev-vdW-DF2": -2.22, "vdW-DF2": null}, "log10_of_the_desorption_rate_per_s": {"about": "Only an estimate, which takes the binding energy for the barrier. Its prefactor of 1e16 per second is assumed, and could be off by two or three powers of ten. Each 0.1 eV of error in the energy is about another, and r²SCAN+rVV10 mostly binds too strongly, so the true rate is probably higher, and may lie outside the range. A reaction may come first.", "150 °C": {"r²SCAN+rVV10": -21, "range_over_the_functionals": [-21, -16]}, "300 °C": {"r²SCAN+rVV10": -11, "range_over_the_functionals": [-11, -7]}}, "in_r²SCAN+rVV10": {"geometry": {"about": "A bond here is a distance within 0.4 Å of the sum of two covalent radii, or 0.3 Å with H.", "binding": "Its Al is bonded to 4 W of the surface; 3 of its C are each bonded to 1 W of the surface.", "bonds_to_the_surface": {"adsorbate Al (which had bonds to 3 C) to surface W (which had 3 N among its neighbours)": {"ang": [2.56, 2.56], "bond_index_ICOBI": [0.32, 0.32]}, "adsorbate Al (which had bonds to 3 C) to surface W (which had 2 N among its neighbours)": {"ang": [2.59, 2.8], "bond_index_ICOBI": [0.28, 0.33]}, "adsorbate C (which had bonds to 1 Al and 3 H) to surface W (which had 2 N among its neighbours)": {"ang": [2.31], "bond_index_ICOBI": [0.48]}, "adsorbate C (which had bonds to 1 Al and 3 H) to surface W (which had 3 N among its neighbours)": {"ang": [2.35, 2.35], "bond_index_ICOBI": [0.46, 0.46]}}, "height_of_its_lowest_Al_over_the_outermost_N_and_W_ang": 1.46, "its_most_changed_bonds_free_and_adsorbed_ang": {"Al–C": [[1.953, 2.247], [1.953, 2.205], [1.953, 2.205]], "C–H": [[1.092, 1.118], [1.095, 1.118], [1.095, 1.108], [1.095, 1.091]]}, "angles_free_and_adsorbed_deg": {"at its bonded Al": [[120.0, 120.0, 120.0], [88.4, 88.6, 133.9]]}, "largest_move_in_the_slab_but_for_H_ang": {"N": 0.13}, "shortest_distance_to_its_periodic_images_ang": 6.9}, "parts_of_the_energy_eV": {"straining_the_slab": 0.55, "straining_the_adsorbate": 4.07, "joining_the_two_in_those_shapes": -7.72}, "rVV10's_term_within_the_whole_eV": -0.65, "bader_charges_e": {"net_on_the_adsorbate's_atoms": 0.17, "at_its_closest_bonds_before_and_after": {"adsorbate C (which had bonds to 1 Al and 3 H)": [-0.75, -0.57], "surface W (which had 3 N among its neighbours)": [1.0, 0.88], "adsorbate Al (which had bonds to 3 C)": [2.35, 2.11], "surface W (which had 2 N among its neighbours)": [0.65, 0.69]}}, "dipole_of_the_free_adsorbate_debye": 0.0, "work_function_clean_and_covered_eV": [3.88, 3.52], "d_band_centre_of_the_clean_site_from_the_fermi_level_eV": {"W": -0.34}, "other_relaxed_structures": [{"binding": "Its Al is bonded to 4 W of the surface; 3 of its C are each bonded to 1 W of the surface; 1 of its H is bonded to 1 W of the surface.", "closest_bonds": ["adsorbate Al (which had bonds to 3 C) to surface W (which had 3 N among its neighbours), 2.57 Å", "adsorbate Al (which had bonds to 3 C) to surface W (which had 2 N among its neighbours), 2.59 Å"], "energy_from_the_same_zero_eV": -3.09}, {"binding": "Its Al is bonded to 4 W of the surface; 3 of its C are each bonded to 1 W of the surface; 2 of its H are each bonded to 1 W of the surface.", "closest_bonds": ["adsorbate Al (which had bonds to 3 C) to surface W (which had 2 N among its neighbours), 2.60 Å", "adsorbate Al (which had bonds to 3 C) to surface W (which had 3 N among its neighbours), 2.70 Å"], "energy_from_the_same_zero_eV": -3.05}, {"binding": "Its Al is bonded to 1 N and 1 W of the surface; 3 of its C are each bonded to 1 W of the surface; 2 of its H are each bonded to 1 W of the surface.", "closest_bonds": ["adsorbate Al (which had bonds to 3 C) to surface W (which had 2 N among its neighbours), 2.70 Å", "adsorbate Al (which had bonds to 3 C) to surface N (which had bonds to 5 W), 1.90 Å"], "energy_from_the_same_zero_eV": -2.44}], "structure": {"about": "In Å, from the slab's nearest atom, with z along the outward normal.", "cell_ang": [[12.103, 0.0, 0.0], [0.0, 12.103, 0.0], [0.0, 0.0, 27.0]], "adsorbate": ["Al 1.43 1.43 1.62", "C -0.08 -0.08 2.31", "H 0.41 0.43 3.16", "H 0.14 -1.13 2.52", "H -1.14 0.11 2.50", "C 0.15 3.02 2.46", "H -0.86 2.79 2.82", "H 0.36 4.08 2.60", "H 0.81 2.57 3.24", "C 3.01 0.14 2.46", "H 2.56 0.80 3.24", "H 2.78 -0.87 2.81", "H 4.07 0.35 2.61"], "nearest_atoms_of_the_slab": ["W 0.00 0.00 0.00", "W 3.00 0.08 0.11", "W 0.08 3.00 0.11", "N 1.52 4.61 0.20", "N 4.61 1.52 0.21", "N -1.59 1.52 0.20", "N 1.52 -1.59 0.20", "W 3.03 3.02 -0.04", "W -3.13 -0.05 0.02", "W -0.05 -3.13 0.02", "W 1.53 1.53 -1.71", "W 0.02 6.09 -0.09", "W 6.08 0.02 -0.09", "W 3.00 -3.04 -0.08", "W -3.04 3.00 -0.08"]}}, "as_the_other_functionals_relaxed_it": {"rev-vdW-DF2": {"lattice_longer_by_percent": 0.4, "bond_from_its_Al_to_W_ang": 2.58}}, "orbital_levels_from_the_vacuum_eV": {"about": "An empty level within 1.2 eV of the vacuum is left out.", "r²SCAN+rVV10": {"free_adsorbate": {"highest_filled": -6.51}}}, "runs_below": "They are those on the slab with its adsorbate, and any that ran out of memory. The references' had like inputs, and are left out with their warnings. The first steps were stopped after six on purpose, which the DFT code can call a failure.", "run_times": ["relaxations with a learned potential, and not DFT (109 atoms): 84 s on one shared H100.", "search for poses with the learned potential PET-MAD-S 1.6.0 and D3 (109 atoms): 762 s on 16 vCPUs (Intel Xeon).", "r²SCAN+rVV10 first steps from several poses in the DFT code, 3 runs (109 atoms): 498 to 1,432 s each on 8 vCPUs (AMD EPYC).", "r²SCAN+rVV10 relaxation, 3 runs (109 atoms): 415 to 1,022 s each on 8 vCPUs (AMD EPYC, Intel Xeon).", "r²SCAN+rVV10 single point, 4 runs (109 atoms): 282 to 889 s each on 16 vCPUs (AMD EPYC, Intel Xeon).", "rev-vdW-DF2 relaxation (109 atoms): 274 s on 8 vCPUs (AMD EPYC).", "rev-vdW-DF2 single point (109 atoms): 92 s on 16 vCPUs (AMD EPYC).", "vdW-DF2 relaxation (109 atoms): 797 s on 8 vCPUs (AMD EPYC).", "vdW-DF2 single point (109 atoms): 189 s on 16 vCPUs (Intel Xeon).", "run in the DFT code that needed more memory: 50 s on 8 vCPUs (AMD EPYC)."]}